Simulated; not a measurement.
{"kind": "a ferroelectric domain wall in a random alloy", "material": "Hf₀.₉₄₄La₀.₀₂₈Ta₀.₀₂₈O₂", "phase": "the polar orthorhombic phase (Pca2₁), with its long axis a, its polar and spacer layers of oxygen stacked along b, and its polar axis c. Its non-polar parent is taken as the cubic fluorite", "condition": "on its own relaxed lattice", "wall": "180° wall on (010), with the tetragonal pattern kept and the polar layers in register", "domains": "B is A under the operation (−a,b,−c) about a cation's site of the cubic fluorite. The tetragonal pattern is the oxygen columns' alternating shift along a.", "route": "As the wall moves, each oxygen stays within its own tetrahedron of cations.", "method": "Plane-wave PAW DFT at 0 K, with no applied field and no zero-point energy, in the DFT code, whose builds are named with the runs below. The main method is r²SCAN+rVV10, on whose forces the structures were relaxed. The periodic cell has 216 sites and two walls, and is 45 Å long. It holds one random arrangement (number 1), with the guests spread evenly over the planes, and its lattice is the single domain's, relaxed in the host's shape. The wall's energy is the mean of four walls, from two cells in which the domains have changed places, so that the alloy's local preference for either domain cancels. One wall was then put at four places, 5.0 Å apart, which climbing elastic bands join. The learned potential PET-MAD proposed starts and steps. It relaxed 6 shaken copies of each single domain, 11 of each place of the wall and several starting paths for each band, and DFT tried the lowest. A copy of a single domain in which a row had reversed wasn't counted, though in a rich alloy one can be lower. The values in r²SCAN, PBEsol, LDA and HSE06 are single points on the main method's structures, stretched as each one's lattice of the pure host is, which tend to agree better than separate relaxations would. At this wall the LDA can favour the form halfway through a step, where it usually has no point. So its barriers, which count from a band's ends, can lie far under its highest climbs, as they did by 21 to 69% in three alloys that are rich in Zr. In a rich alloy the pure host's stretch leaves the other methods under stress. The DFT code's energies are on a shifted 2×2×1 k-mesh, at a cutoff of 540 eV (510 in HSE06). Its search for lower electronic states was on for each of those points, which were closed shells, without spin. No mean is given in the LDA.", "numerical_checks": "One arrangement in a small cell is only a sample. Along one series of AlScN the wall's energy strayed from a smooth trend by up to about 20%. Barriers hold only for the cell that is named, since in AlN eight lone defects' effects on one changed by 100% of their mean size, on average, in a cell of twice the area.", "series": ["The 180° wall on (010), with the tetragonal pattern kept and the polar layers in register, moving so that each oxygen stays within its own tetrahedron of cations, in HfO₂ alloyed with La and Ta in the ratio 1:1, in arrangement 1, changing the share of its Hf that is replaced", "The 180° wall on (010), with the tetragonal pattern kept and the polar layers in register, moving so that each oxygen stays within its own tetrahedron of cations, in HfO₂ with about 4% of its Hf replaced, in arrangement 1, changing the guests"], "lab_check": "No measured wall energy, barrier or binding energy was found for HfO₂ or ZrO₂, so these values are unchecked. Of the first twelve 180° walls calculated in Hf₀.₅Zr₀.₅O₂, the main method's lowest is the one that is locally Pbca, which is the one that has been imaged (PMC8814215). That is a weak test, since earlier calculations agree. A preprint's line scans find more La at two of HfO₂'s walls than in the domains (arXiv:2603.15041), and our mark, set beforehand, was that La paired with a vacancy binds by over 0.05 eV at more than half of the walls. It does so at four of the six that were calculated, one of them by only 0.07 eV, and the other two give no binding, since the vacancy hops. That too is weak, as it tests only a sign, and our rule for telling a hop was settled after those runs.", "doubts": ["Some of these results are doubtful; see the notes after them."], "wall_energy_mJ_per_m2": {"r²SCAN+rVV10": 433, "r²SCAN": 384, "PBEsol": 399, "HSE06": 366}, "mean_barrier_of_the_three_steps_in_both_directions_mJ_per_m2": {"r²SCAN+rVV10": 78, "r²SCAN": 76, "PBEsol": 68, "HSE06": 69}, "frame": "The wall lies in the xy plane, with the domain A above it and B below, and a step moves it upwards, so that B grows. From the non-polar parent, A's cations are shifted against its anions towards +x, and B's towards −x, and at a 90° wall both towards +z as well. A row is a line of atoms along x.", "steps": [{"band": 1, "cations_beside_the_oxygens_that_move": {"Hf": 8}, "barrier_upwards_and_downwards_eV": {"r²SCAN+rVV10": [0.478, 0.209], "r²SCAN": [0.486, 0.216], "PBEsol": [0.447, 0.211], "HSE06": [0.479, 0.201]}}, {"band": 2, "cations_beside_the_oxygens_that_move": {"Hf": 7, "La": 1}, "barrier_upwards_and_downwards_eV": {"r²SCAN+rVV10": [0.108, 0.421], "r²SCAN": [0.127], "PBEsol": [0.065, 0.332], "HSE06": [0.106, 0.304]}}, {"band": 3, "cations_beside_the_oxygens_that_move": {"Hf": 8}, "barrier_upwards_and_downwards_eV": {"r²SCAN+rVV10": [0.171, 0.153], "r²SCAN": [0.159, 0.16], "PBEsol": [0.146, 0.145], "HSE06": [0.131, 0.161]}}], "in_r²SCAN+rVV10": {"lattice_Å": {"a": 5.242, "b": 5.038, "c": 5.057}, "shift_between_the_domains_as_a_share_of_the_pure_host's": 0.995, "wall's_area_in_the_cell_Å2": 53.0, "pure_host's_wall_energy_mJ_per_m2": 420, "bonds_and_charges": {"about": "An ion's neighbours are the counter-ions within 1.27 times the mean of its three shortest bonds.", "in_a_single_domain": {"O": {"least_and_most_Bader_charge": [-1.38, -1.29]}, "Hf": {"ions_by_number_of_neighbours": {"7": 68}, "shortest_mean_longest_bond_Å": [1.967, 2.147, 2.332], "least_and_most_Bader_charge": [2.71, 2.74]}, "La": {"ions_by_number_of_neighbours": {"7": 2}, "shortest_mean_longest_bond_Å": [2.227, 2.381, 2.476], "least_and_most_Bader_charge": [2.15, 2.15]}, "Ta": {"ions_by_number_of_neighbours": {"7": 2}, "shortest_mean_longest_bond_Å": [1.91, 2.068, 2.192], "least_and_most_Bader_charge": [3.04, 3.04]}}, "within_2.9_Å_of_the_walls": {"O": {"least_and_most_Bader_charge": [-1.38, -1.34]}, "Hf": {"ions_by_number_of_neighbours": {"6": 8, "7": 8}, "shortest_mean_longest_bond_Å": [1.959, 2.128, 2.525], "least_and_most_Bader_charge": [2.7, 2.74]}}}}, "gap_on_the_k-mesh,_which_misses_Γ,_in_a_single_domain_and_with_the_walls_eV": {"r²SCAN+rVV10": [3.76, 3.6], "HSE06": [4.79, 4.64]}, "structure_in_r²SCAN+rVV10": {"about": "The atoms within 2.9 Å of the plane where the domains were joined, in Å.", "cell": [[5.057, 5.242, 0.0], [-5.057, 5.242, 0.0], [0.032, -0.614, 45.667]], "atoms": ["O 1.821 2.007 -2.855", "O 1.852 4.681 -2.278", "O 4.354 3.553 -2.378", "O 1.815 7.241 -2.884", "O -3.194 4.660 -2.300", "O -0.696 3.552 -2.338", "Hf 0.105 0.034 -1.240", "Hf 2.707 2.887 -1.259", "Hf 0.090 5.242 -1.202", "Hf -2.355 2.879 -1.307", "O 1.337 1.073 0.124", "O -1.054 6.836 -0.386", "O 1.202 3.672 -0.085", "O 3.787 4.341 -0.083", "O 1.314 6.285 0.179", "O -1.116 1.610 -0.310", "O -3.836 3.643 -0.101", "O -1.279 4.263 0.051", "Hf -0.092 2.614 1.171", "Hf -2.774 4.923 1.335", "Hf -0.004 7.789 1.162", "Hf 2.365 4.925 1.311", "O 0.501 1.518 2.756", "O -1.706 5.640 2.815", "O 0.760 4.172 2.402", "O 3.192 3.024 1.804", "O 0.666 6.884 2.896", "O -4.416 4.211 2.341", "O -1.932 2.981 2.144"]}, "notes_on_the_results": {"doubts": ["One of those two cells sheared by 0.6 Å, so a layer of it may have turned towards the monoclinic phase.", "The three steps happen to pass no Ta."]}, "run_times": ["r²SCAN+rVV10 relaxation of the unit cell, with starts or steps proposed by the learned potential PET-MAD, and its Berry phases (12 atoms): 73 s on 8 vCPUs (AMD EPYC).", "r²SCAN+rVV10 relaxations and elastic bands of a clean wall in the DFT code, with starts or steps proposed by the learned potential PET-MAD (108 atoms): 2,751 s on 8 vCPUs (AMD EPYC).", "r²SCAN+rVV10 single points, with a search for lower electronic states (108 atoms): 905 s on 8 vCPUs (AMD EPYC).", "r²SCAN+rVV10 relaxations of the alloy's two single domains, in the DFT code, with starts or steps proposed by the learned potential PET-MAD (216 atoms): 1,411 s on 16 vCPUs (Intel Xeon).", "r²SCAN+rVV10 relaxations of the alloy with the wall at one place, in the DFT code, with starts or steps proposed by the learned potential PET-MAD, 5 runs (216 atoms): 386 to 644 s each on 16 vCPUs (AMD EPYC, Intel Xeon).", "r²SCAN+rVV10 elastic bands of one step of the wall, in the DFT code, with starts or steps proposed by the learned potential PET-MAD, 3 runs (216 atoms): 2,241 to 5,283 s each on 16 vCPUs (AMD EPYC, Intel Xeon).", "r²SCAN+rVV10 single points, with a search for lower electronic states (216 atoms): 3,380 s on 16 vCPUs (AMD EPYC).", "r²SCAN relaxation of the unit cell, with starts or steps proposed by the learned potential PET-MAD, and its Berry phases (12 atoms): 61 s on 8 vCPUs (AMD EPYC).", "r²SCAN single points, with a search for lower electronic states (216 atoms): 3,022 s on 16 vCPUs (AMD EPYC).", "PBEsol relaxation of the unit cell, with starts or steps proposed by the learned potential PET-MAD, and its Berry phases (12 atoms): 63 s on 8 vCPUs (AMD EPYC).", "PBEsol single points, with a search for lower electronic states (216 atoms): 1,284 s on 16 vCPUs (AMD EPYC).", "LDA relaxation of the unit cell, with starts or steps proposed by the learned potential PET-MAD, and its Berry phases (12 atoms): 55 s on 8 vCPUs (AMD EPYC).", "LDA single points, with a search for lower electronic states (216 atoms): 839 s on 16 vCPUs (AMD EPYC).", "HSE06 relaxation of the unit cell, with starts or steps proposed by the learned potential PET-MAD (12 atoms): 63 s on 8 vCPUs (AMD EPYC).", "HSE06 single points, with a search for lower electronic states (216 atoms): 373 s on one H100."]}